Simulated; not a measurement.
{"property": "formation energy and charge levels of a defect in a 2D semiconductor or insulator", "host": "monolayer GaSe (GaSe type)", "formula": "GaSe", "defect": "an adatom of Ni", "symbol": "Ni_ad", "series": ["Adatoms on monolayer GaSe, with what is put in changing", "Monolayers with Ni as an adatom, with the host changing"], "method": "Plane-wave PAW DFT in our DFT code, on a free-standing monolayer that repeats only in its plane, with no symmetry and no vibrations. r²SCAN+rVV10 made 101 rough relaxations in a cell of 48 sites at one k-point, from different sites, remade bonds, random moves and net spins, and from the lowest neutral shapes among 120 relaxations in the learned potential PET-MAD and in another. r²SCAN+rVV10 relaxed the lowest few at each charge in the main cell of 144 sites at Γ, and HSE06, which has no dispersion here, relaxed the lowest few of those, and each charge's shape at the next. r²SCAN+rVV10 also tried HSE06's lowest. rev-vdW-DF2 relaxed only r²SCAN+rVV10's lowest, or failing that HSE06's. Each of these three functionals has its own lattice, which is held. Forces were brought under 0.025 eV/Å. The charges from −2 to +2 were tried. The screened hybrid is a single point on HSE06's structure. It is r²SCAN with a share of exact exchange that follows the sheet's calculated screening, from 13% at short range to 100% at long range. Spin–orbit coupling is only in the values that name it, which are single points with any moment along the normal. Each listed charge's lowest state in the main cell was tested by our DFT code's search for lower electronic states. A charged cell is corrected to a lone defect by our own form of the dielectric-slab correction (after Komsa and others, Phys. Rev. X 4, 031044), with r²SCAN+rVV10's static polarisabilities and the far atoms' potentials. The large cell has 256 sites.", "lab_check_and_known_error": "This kind missed its lab check for levels, sites and ionisation energies, and passed it for the type of doping. The levels were measured by tunnelling in Mo and W dichalcogenides on substrates, while these sheets are free, and are themselves uncertain by 0.1 to 0.35 eV. With spin–orbit shifts added, HSE06's one-electron levels missed 21 measured depths by 0.30 eV on average (14% of the gap, against a mark of 10%), mostly by being shallower, and ordered 87% of clearly different pairs rightly. Its charge transition levels missed 12 by 0.29 eV (15%), the screened hybrid's by 0.27 (14%), and both ordered only 55% rightly. HSE06 had the measured type of doping in 24 of 26 cases, and the site, shape or spin in 10 of 14, some of them measured on thicker crystals, and two hosts' ionisation energies missed by 3% on average. Before doubtful measurements were set aside those were 25 of 29, 10 of 15 and, for three hosts, 6%. No formation energy was checked against a measurement. In r²SCAN+rVV10, and mostly in Mo and W dichalcogenides, a cell about twice as large moved formation energies and levels by 0.02 eV on average (under 1% of the mean energy or gap), though a shallow carrier's can move by 0.2. In that functional VASP repeated 49 formation energies to 0.02 eV on average (0.7% of their mean size), and 99 levels to under 0.01 eV (0.3% of the gap). In 59 cases from across this kind, a search with three times the starts found an HSE06 state that was over 0.1 eV lower (4% of a typical gap) at 10 of 195 charges, by up to 0.85 eV, though at none in a Mo or W dichalcogenide.", "definitions": "A defect counts as named while its guests stay near their sites and no other atom leaves its own by most of a bond. Other defects of the same atoms, such as swaps, weren't searched in full. Charge transition levels are thermodynamic, between the lowest shapes and spins found at each charge, and include the weakly screened energy of charging a sheet in vacuum. Of the band gaps, only the screened hybrid's and G₀W₀'s have that energy too, so a level just beyond another method's edge (a negative depth) can be inside a free sheet's gap. The screened hybrid's depths can be a few tenths of an eV too large, as its gap is mostly wider than G₀W₀'s and lacks spin–orbit coupling. A substrate or a dielectric would narrow the gap, and make donors and acceptors shallower. A carrier spreads over the cell if its mean weight on the outer half of the atoms is over 60% of that on all. A charge that is only such a carrier isn't counted, and a method that doesn't hold a charge has no value for its levels. A defect that is positive at mid-gap acts as a donor, and one that is negative as an acceptor, while a neutral one may still be a deep trap. There two charges are given where a level lies within 0.1 eV, and a neutral defect's spread carrier counts as given up. The screening length is 2π times the in-plane polarisability. One-electron levels are Kohn–Sham eigenvalues above that method's valence band, aligned by the far atoms with no charge correction. They're among the ten bands on either side of the last filled one, less those that spread over the cell. Without spin or spin–orbit coupling each holds two electrons. HSE06's solid reservoirs have r²SCAN+rVV10's cells, which are scaled to its own minimum unless they hold layers, chains or molecules. In a limit that is rich in one of the host's elements, the monolayer sets the other's, and no further compound is considered. A method in which the monolayer is unstable against its elements has no such limits. Heights count from the bent sheet, and nearest atoms are in Å from the defect's middle, with z along the normal. Moments are Hirshfeld's. A small v is a vacancy.", "notes": ["The functionals differ over magnetic metals, and HSE06 suits them least, so formation energies from metallic Ni are less sure, though the levels don't rest on that. In HSE06, r²SCAN+rVV10 and rev-vdW-DF2 that metal has 0.9, 0.7 and 0.6 μB, and a cohesion of 3.4, 4.8 and 4.9 eV an atom.", "In HSE06 and r²SCAN+rVV10 neutral Ni_ad is metastable, since the same atoms are lower as another defect, which is described at the end. No barrier between them was calculated, and no other neutral value is of that form.", "In HSE06 the level to the charge +2 lies well inside the valence band, and isn't listed."], "host_values": {"lattice_constants_Å": {"HSE06": [3.776], "r²SCAN+rVV10": [3.751], "rev-vdW-DF2": [3.793]}, "bonds_in_HSE06_Å": {"Ga–Ga": [2.46], "Ga–Se": [2.47]}, "band_gap_eV": {"HSE06": 2.85, "screened hybrid": 3.74, "r²SCAN+rVV10": 2.59, "rev-vdW-DF2": 1.86, "r²SCAN+rVV10 with spin–orbit coupling": 2.57, "G₀W₀ from r²SCAN, on HSE06's structure": 3.68}, "valence_band_from_the_vacuum_eV": {"HSE06": -6.31, "screened hybrid": -6.79, "r²SCAN+rVV10": -6.08, "rev-vdW-DF2": -6.02, "r²SCAN+rVV10 with spin–orbit coupling": -6.06}, "static_screening_length_in_r²SCAN+rVV10_Å": 37.5, "carriers_trapped_by_the_perfect_sheet": {"about": "In the same cells and methods, the sheet with no defect was searched for a pair of holes or of electrons that traps itself, from joined atoms and broken bonds, and in HSE06 for a single carrier, from a few distortions. A positive depth means that they are lower trapped than in the band, and a negative one that the state is metastable. No barrier to trapping was calculated, and none of this was checked against a measurement.", "states": [{"carriers": "two electrons", "structure_in_HSE06": "One Ga lies 0.44 Å inwards and 0.91 Å sideways from a site of Ga, with 2 Ga at 2.42 and 2.65 Å and 2 Se at 2.49 Å. From it, that site's other neighbours are 1 Se at 3.48 Å. One Ga lies 0.45 Å inwards and 0.92 Å sideways from a site of Ga, with 2 Ga at 2.42 and 2.65 Å and 2 Se at 2.48 and 2.50 Å. From it, that site's other neighbours are 1 Se at 3.50 Å. Those two sites are 4.51 Å apart.", "transition": "(0/-2)", "below_the_conduction_band_eV": {"HSE06": -0.55, "screened hybrid": -0.11, "r²SCAN+rVV10": -0.57}}, {"carriers": "a hole", "structure_in_HSE06": "No bond is made or broken. The largest moment is 0.08 μB, on Se.", "transition": "(+1/0)", "above_the_valence_band_eV": {"HSE06": -0.27, "screened hybrid": 0.17}}, {"carriers": "two holes", "structure_in_HSE06": "Of the host's atoms, these have drawn apart: Ga–Ga from 2.46 to 4.26 Å.", "transition": "(+2/0)", "above_the_valence_band_eV": {"HSE06": -0.57, "screened hybrid": -0.21, "r²SCAN+rVV10": -0.91}}]}, "formation_energy_eV_per_formula_unit": {"HSE06": -1.42, "r²SCAN+rVV10": -1.26, "rev-vdW-DF2": -1.06}}, "formation_energy_when_neutral_eV": {"caution": "Some of these results are doubtful; see the notes after them.", "from fcc Ni": {"HSE06": 2.06, "r²SCAN+rVV10": 2.47, "rev-vdW-DF2": 2.13, "r²SCAN+rVV10 in the large cell": 2.46}, "notes_on_the_results": {"caution": ["At the charge 0 the same atoms were 0.6 eV lower as another defect, in HSE06, which isn't counted."]}}, "energy_released_as_the_free_neutral_atom_joins_the_sheet_eV": {"HSE06": 1.3, "r²SCAN+rVV10": 2.38, "rev-vdW-DF2": 2.75, "r²SCAN+rVV10 in the large cell": 2.38}, "charge_with_the_Fermi_level_at_mid_gap": {"HSE06": "+1 or 0", "screened hybrid": "0", "r²SCAN+rVV10": "0", "rev-vdW-DF2": "0"}, "charges_stable_within_the_gap": {"HSE06": [1, 0, -1], "screened hybrid": [1, 0, -1]}, "charge_transition_levels": [{"transition": "(+1/0)", "caution": "Some of these results are doubtful; see the notes after them.", "from_the_vacuum_eV": {"HSE06": -4.81, "screened hybrid": -5.07, "r²SCAN+rVV10": -5.44, "rev-vdW-DF2": -5.83, "r²SCAN+rVV10 with spin–orbit coupling": -5.44, "r²SCAN+rVV10 in the large cell": -5.45}, "above_the_valence_band_eV": {"HSE06": 1.5, "screened hybrid": 1.72, "r²SCAN+rVV10": 0.65, "rev-vdW-DF2": 0.19, "r²SCAN+rVV10 with spin–orbit coupling": 0.62, "r²SCAN+rVV10 in the large cell": 0.63}, "below_the_conduction_band_eV": {"HSE06": 1.35, "screened hybrid": 2.02, "r²SCAN+rVV10": 1.94, "rev-vdW-DF2": 1.67, "r²SCAN+rVV10 with spin–orbit coupling": 1.95, "r²SCAN+rVV10 in the large cell": 1.96}, "notes_on_the_results": {"caution": ["At the charge 0 the same atoms were 0.6 eV lower as another defect, in HSE06, which isn't counted."]}}, {"transition": "(0/-1)", "caution": "Some of these results are doubtful; see the notes after them.", "from_the_vacuum_eV": {"HSE06": -4.17, "screened hybrid": -4.13, "r²SCAN+rVV10": -3.96, "rev-vdW-DF2": -4.14, "r²SCAN+rVV10 with spin–orbit coupling": -3.96, "r²SCAN+rVV10 in the large cell": -3.95}, "above_the_valence_band_eV": {"HSE06": 2.14, "screened hybrid": 2.67, "r²SCAN+rVV10": 2.12, "rev-vdW-DF2": 1.88, "r²SCAN+rVV10 with spin–orbit coupling": 2.1, "r²SCAN+rVV10 in the large cell": 2.13}, "below_the_conduction_band_eV": {"HSE06": 0.71, "screened hybrid": 1.07, "r²SCAN+rVV10": 0.47, "rev-vdW-DF2": -0.02, "r²SCAN+rVV10 with spin–orbit coupling": 0.47, "r²SCAN+rVV10 in the large cell": 0.46}, "notes_on_the_results": {"caution": ["At the charge 0 the same atoms were 0.6 eV lower as another defect, in HSE06, which isn't counted. At the charge -1 the same atoms were 0.2 eV lower as another defect, in r²SCAN+rVV10's rough search, which isn't counted."]}}, {"transition": "(-1/-2)", "caution": "Some of these results are doubtful; see the notes after them.", "from_the_vacuum_eV": {"HSE06": -2.8, "screened hybrid": -2.97, "r²SCAN+rVV10": -3.24, "rev-vdW-DF2": -3.5, "r²SCAN+rVV10 with spin–orbit coupling": -3.24, "r²SCAN+rVV10 in the large cell": -3.23}, "above_the_valence_band_eV": {"HSE06": 3.51, "screened hybrid": 3.82, "r²SCAN+rVV10": 2.84, "rev-vdW-DF2": 2.52, "r²SCAN+rVV10 with spin–orbit coupling": 2.82, "r²SCAN+rVV10 in the large cell": 2.85}, "below_the_conduction_band_eV": {"HSE06": -0.66, "screened hybrid": -0.08, "r²SCAN+rVV10": -0.25, "rev-vdW-DF2": -0.65, "r²SCAN+rVV10 with spin–orbit coupling": -0.25, "r²SCAN+rVV10 in the large cell": -0.26}, "notes_on_the_results": {"caution": ["In HSE06 and the screened hybrid the perfect sheet's own level for trapped electrons is deeper than this one or within 0.2 eV of it, so in this step the defect holds them little better, if at all. At the charge -1 the same atoms were 0.2 eV lower as another defect, in r²SCAN+rVV10's rough search, which isn't counted. At the charge -2 the same atoms were 0.3 eV lower as another defect, in r²SCAN+rVV10's rough search, which isn't counted."]}}], "agreement_of_the_methods": "HSE06, r²SCAN+rVV10 and rev-vdW-DF2 agree on the sign of the formation energy from the elements, and span 0.41 eV, or 17% of the largest. HSE06, screened hybrid, r²SCAN+rVV10 and rev-vdW-DF2 agree on its charge at mid-gap, though a level lies close to there. From the vacuum, the 4 functionals' (+1/0) levels span 1.02 eV, or 36% of HSE06's gap. From the vacuum, the 4 functionals' (0/-1) levels span 0.21 eV, or 7% of HSE06's gap. From the vacuum, the 4 functionals' (-1/-2) levels span 0.70 eV, or 25% of HSE06's gap.", "states": [{"charge": 1, "method": "HSE06", "net_spin_μB": 1, "structure": "One Ni lies 1.11 Å beyond the sheet's outer plane of atoms, in line with a site of Ga along the normal, with 3 Se at 2.45 Å and 1 Ga at 2.47 Å.", "largest_moments_μB": ["Ni 0.96"], "Bader_charges_e": ["Ni +0.49"], "one_electron_levels_in_the_gap_eV": {"HSE06": ["2.65: up, empty, 42% on Ga, 40% on Se, 18% on Ni", "2.69: down, empty, 44% on Se, 43% on Ga, 13% on Ni"], "r²SCAN+rVV10 with spin–orbit coupling": ["0.20: filled", "1.09: empty", "2.30: empty", "2.36: empty", "2.47 (×2): empty", "2.50 (×2): empty"]}, "charge_correction_eV": 0.78, "nearest_atoms": ["Ni 0.00 0.00 3.42", "Se 0.00 2.16 2.28", "Se 1.89 -1.07 2.28", "Se -1.89 -1.07 2.28", "Ga 0.00 -0.02 0.95"], "next_states_found": [{"higher_by_eV": {"HSE06": 0.09}, "net_spin_μB": 1, "structure": "One Ni lies 1.19 Å beyond the sheet's outer plane of atoms, in a hollow, with 3 Se at 2.47 Å."}]}, {"charge": 0, "method": "HSE06", "net_spin_μB": 0, "structure": "One Ni lies 0.62 Å beyond the sheet's outer plane of atoms, in line with a site of Ga along the normal, with 1 Ga at 2.13 Å and 3 Se at 2.27 and 2.37 (×2) Å. Of the host's atoms, these have drawn apart: Ga–Se from 2.47 to 3.04 Å.", "Bader_charges_e": ["Ni +0.08"], "one_electron_levels_in_the_gap_eV": {"HSE06": ["0.02: filled, 54% on Se, 28% on Ga, 18% on Ni", "0.06: filled, 52% on Se, 26% on Ga, 21% on Ni", "0.48 (×2): filled, 61% on Ni, 26% on Se, 12% on Ga"], "r²SCAN+rVV10 with spin–orbit coupling": ["0.27 (×2): filled", "0.33 (×2): filled", "0.78 (×2): filled", "0.86 (×2): filled", "2.36 (×2): empty", "2.52 (×2): empty"]}, "nearest_atoms": ["Ni 0.00 0.00 2.97", "Ga 0.19 0.12 0.85", "Se -1.94 -1.11 2.63", "Se 2.06 -1.03 2.44", "Se 0.13 2.31 2.44"], "next_states_found": [{"higher_by_eV": {"HSE06": 0.15}, "net_spin_μB": 0, "structure": "One Ga lies 0.54 Å inwards and 1.09 Å sideways from a site of Ga, with 1 Ni at 2.35 Å, 1 Ga at 2.44 Å and 2 Se at 2.75 Å. From it, that site's other neighbours are 1 Se at 3.94 Å. One Ni lies 1.52 Å outwards from a site of Ga, with 3 Se at 2.33 and 2.39 (×2) Å and 1 Ga at 2.35 Å. Its moments are opposed (a broken-symmetry state), so this isn't a true gap between multiplets."}, {"higher_by_eV": {"HSE06": 0.18}, "net_spin_μB": 2, "structure": "One Ga lies 0.52 Å inwards and 1.09 Å sideways from a site of Ga, with 1 Ni at 2.37 Å, 1 Ga at 2.44 Å and 2 Se at 2.73 Å. From it, that site's other neighbours are 1 Se at 3.96 Å. One Ni lies 1.55 Å outwards and 0.05 Å sideways from a site of Ga, with 3 Se at 2.34 and 2.39 (×2) Å and 1 Ga at 2.37 Å."}]}, {"charge": -1, "method": "HSE06", "net_spin_μB": 1, "structure": "One Ga lies 0.72 Å inwards and 1.31 Å sideways from a site of Ga, with 1 Ni at 2.41 Å and 3 Ga at 2.44 and 2.84 (×2) Å. From it, that site's other neighbours are 3 Se at 2.94 (×2) and 4.16 Å. One Ni lies 1.35 Å outwards from a site of Ga, with 3 Se at 2.36 and 2.38 (×2) Å and 1 Ga at 2.41 Å.", "largest_moments_μB": ["Ni 0.94"], "Bader_charges_e": ["Ga +0.28", "Ni +0.37"], "one_electron_levels_in_the_gap_eV": {"HSE06": ["0.04 (×2): up, filled, 64% on Se, 36% on Ga", "1.27: up, filled, 59% on Ga, 39% on Se", "0.05: down, filled, 63% on Se, 34% on Ga", "0.12: down, filled, 49% on Se, 32% on Ga, 20% on Ni", "1.24: down, filled, 59% on Ga, 38% on Se"], "r²SCAN+rVV10 with spin–orbit coupling": ["0.15: filled", "0.26: filled", "0.33: filled", "0.40: filled", "0.57: filled", "0.67: filled", "0.81: filled", "0.88: filled", "0.96: filled", "1.21: filled", "1.36: filled", "1.90: empty"]}, "charge_correction_eV": 0.72, "nearest_atoms": ["Ga 0.75 0.43 0.54", "Ni -0.36 -0.21 2.59", "Se -2.40 -1.39 2.57", "Se -0.43 2.17 2.60", "Se 1.67 -1.46 2.60", "Ga -0.59 -0.34 -1.35", "Ga 1.50 3.06 1.30", "Ga 3.40 -0.23 1.30", "Ga 3.34 -0.25 -1.16", "Ga 1.45 3.02 -1.16", "Se -0.39 2.00 -2.45", "Se 1.53 -1.34 -2.45", "Se 3.42 1.98 2.43", "Ga -2.27 -3.41 1.25", "Ga -4.08 -0.26 1.25", "Ga -2.26 3.05 1.24", "Ga 1.51 -3.49 1.24"]}, {"charge": -2, "method": "HSE06", "net_spin_μB": 0, "structure": "One Ga lies 0.64 Å inwards and 1.24 Å sideways from a site of Ga, with 1 Ni at 2.27 Å, 3 Ga at 2.44 and 2.79 (×2) Å and 2 Se at 2.81 Å. From it, that site's other neighbours are 1 Se at 4.13 Å. One Ni lies 1.23 Å outwards from a site of Ga, with 1 Ga at 2.27 Å and 3 Se at 2.30 Å.", "Bader_charges_e": ["Ga +0.27", "Ni +0.02"], "one_electron_levels_in_the_gap_eV": {"HSE06": ["0.04 (×2): filled, 62% on Se, 35% on Ga", "0.61 (×2): filled, 64% on Ni, 23% on Se, 12% on Ga", "0.79: filled, 63% on Ni, 20% on Ga, 18% on Se", "1.16: filled, 53% on Ni, 28% on Se, 18% on Ga", "1.23: filled, 65% on Ni, 23% on Se, 11% on Ga", "1.75: filled, 52% on Ga, 34% on Se, 14% on Ni"], "r²SCAN+rVV10 with spin–orbit coupling": ["0.04 (×4): filled", "0.74 (×2): filled", "1.01 (×2): filled", "1.08 (×2): filled", "1.37 (×2): filled", "1.50 (×2): filled", "1.67 (×2): filled"]}, "charge_correction_eV": 2.92, "nearest_atoms": ["Ga 0.73 0.42 0.61", "Ni -0.38 -0.22 2.49", "Se 1.61 -1.36 2.61", "Se -0.37 2.07 2.61", "Se -2.38 -1.37 2.65", "Ga -0.47 -0.26 -1.40", "Ga 3.36 -0.20 1.28", "Ga 1.51 3.01 1.29", "Ga 1.49 3.03 -1.17", "Ga 3.37 -0.23 -1.17", "Se 3.47 2.01 2.42", "Ga -2.23 -3.34 1.30", "Ga -4.01 -0.26 1.30", "Se 1.61 -1.32 -2.50", "Se -0.34 2.06 -2.50", "Ga -2.15 3.03 1.27", "Ga 1.54 -3.38 1.27"]}], "lowest_neutral_shapes_of_the_search": [{"method": "r²SCAN+rVV10, roughly, in the small cell", "above_the_lowest_eV": 0.0, "net_spin_μB": 0, "structure": "One Ni lies 0.53 Å beyond the sheet's outer plane of atoms, in line with a site of Ga along the normal, with 1 Ga at 2.12 Å and 3 Se at 2.23 and 2.34 (×2) Å. Of the host's atoms, these have drawn apart: Ga–Se from 2.46 to 3.18 Å."}, {"method": "r²SCAN+rVV10, roughly, in the small cell", "above_the_lowest_eV": 0.51, "net_spin_μB": 2, "structure": "One Ga lies 0.57 Å inwards and 1.08 Å sideways from a site of Ga, with 1 Ni at 2.30 Å, 3 Ga at 2.42 and 2.91 (×2) Å and 2 Se at 2.80 and 2.84 Å. From it, that site's other neighbours are 1 Se at 3.86 Å. One Ni lies 1.46 Å outwards from a site of Ga, with 1 Ga at 2.30 Å and 3 Se at 2.30 and 2.33 (×2) Å."}, {"method": "r²SCAN+rVV10, roughly, in the small cell", "above_the_lowest_eV": 1.64, "net_spin_μB": 0, "structure": "One Ni lies 1.96 Å beyond the sheet's outer plane of atoms, in line with a site of Se along the normal, with 1 Se at 2.08 Å."}], "the_same_neutral_atoms_as_another_defect": {"lower_by_eV": {"HSE06": 0.57, "r²SCAN+rVV10": 0.7}, "method": "HSE06", "net_spin_μB": 0, "structure": "One Ni lies 2.06 Å from the sheet's middle plane, in a hollow, with 3 Se at 2.35 Å and 3 Ga at 2.37 and 2.39 (×2) Å."}, "run_times": ["r²SCAN+rVV10 single point in our DFT code (48 atoms): 17 s on 4 vCPUs (AMD EPYC).", "r²SCAN+rVV10 rough relaxations of the search, up to eight in turn, in our DFT code, 22 runs (49 atoms): 42 to 11,943 s each on 4 vCPUs (AMD EPYC, Intel Xeon).", "relaxations with a learned potential, and not DFT (49 atoms): 21 s on one shared H100.", "relaxations with the learned potential PET-MAD, and not DFT (49 atoms): 133 s on 16 vCPUs (AMD EPYC).", "r²SCAN+rVV10 single point in our DFT code, 7 runs (144 to 145 atoms): 64 to 690 s each on 16 vCPUs (AMD EPYC, Intel Xeon).", "r²SCAN+rVV10 relaxation in our DFT code, 11 runs (145 atoms): 137 to 971 s each on 16 vCPUs (AMD EPYC, Intel Xeon, Intel Xeon 6975P-C).", "HSE06 single point in our DFT code (144 atoms): 14 s on one H200.", "HSE06 relaxation in our DFT code, 10 runs (145 atoms): 17 to 45 s each on one H200.", "HSE06 relaxation in our DFT code, 10 runs (145 atoms): 252 to 4,126 s each on 16 vCPUs (AMD EPYC, AMD EPYC 9755, AMD EPYC 9R45, Intel Xeon).", "r²SCAN+rVV10 search for a lower electronic state in our DFT code, 7 runs (145 atoms): 539 to 2,511 s each on 16 vCPUs (AMD EPYC, AMD EPYC 9755, Intel Xeon).", "HSE06 search for a lower electronic state in our DFT code (145 atoms): 53 s on one H200.", "HSE06 relaxation in our DFT code, in which at least one calculation stopped for want of memory (145 atoms): 5,442 s on 16 vCPUs (Intel Xeon).", "HSE06 relaxation in our DFT code (145 atoms): 1,342 s on 60 vCPUs (Intel Xeon).", "HSE06 search for a lower electronic state in our DFT code, in which at least one calculation stopped for want of memory, 2 runs (145 atoms): 2,491 to 2,963 s each on 16 vCPUs (Intel Xeon).", "HSE06 search for a lower electronic state in our DFT code, 2 runs (145 atoms): 1,720 to 4,443 s each on 60 vCPUs (Intel Xeon).", "screened hybrid single point in our DFT code (144 atoms): 48 s on one H200.", "screened hybrid single point with a search for a lower electronic state in our DFT code, 4 runs (145 atoms): 2,031 to 13,557 s each on 32 vCPUs (AMD EPYC, Intel Xeon).", "rev-vdW-DF2 single point in our DFT code (144 atoms): 47 s on 16 vCPUs (AMD EPYC).", "rev-vdW-DF2 relaxation with a search for a lower electronic state in our DFT code, 5 runs (145 atoms): 113 to 1,036 s each on 16 vCPUs (AMD EPYC, AMD EPYC 9755, Intel Xeon).", "r²SCAN+rVV10 spin–orbit single point in our DFT code (144 atoms): 16 s on one H200.", "r²SCAN+rVV10 spin–orbit single point with a search for a lower electronic state in our DFT code, in which at least one calculation stopped for want of memory, 3 runs (145 atoms): 772 to 2,664 s each on 32 vCPUs (AMD EPYC, Intel Xeon).", "r²SCAN+rVV10 spin–orbit single point with a search for a lower electronic state in our DFT code, 2 runs (145 atoms): 1,387 to 1,488 s each on 60 vCPUs (Intel Xeon).", "r²SCAN+rVV10 single point in our DFT code (256 atoms): 174 s on 32 vCPUs (AMD EPYC).", "r²SCAN+rVV10 relaxation in our DFT code, in which at least one calculation stopped for want of memory (257 atoms): 1,090 s on 32 vCPUs (AMD EPYC 9755).", "r²SCAN+rVV10 relaxation in our DFT code (257 atoms): 1,364 s on 60 vCPUs (Intel Xeon).", "HSE06 search for a lower electronic state in our DFT code, 4 runs (145 atoms): 2,841 to 3,742 s each on 32 vCPUs (AMD EPYC, Intel Xeon).", "r²SCAN+rVV10 spin–orbit single point with a search for a lower electronic state in our DFT code (145 atoms): 136 s on one H100.", "r²SCAN+rVV10 relaxation in our DFT code, 4 runs (257 atoms): 292 to 517 s each on 32 vCPUs (AMD EPYC, Intel Xeon).", "r²SCAN+rVV10 spin–orbit single point with a search for a lower electronic state in our DFT code, 2 runs (145 atoms): 642 to 715 s each on 32 vCPUs (Intel Xeon).", "screened hybrid single point with a search for a lower electronic state in our DFT code, in which at least one calculation stopped for want of memory (145 atoms): 7,659 s on 32 vCPUs (Intel Xeon).", "screened hybrid single point with a search for a lower electronic state in our DFT code (145 atoms): 246 s on one H100."]}